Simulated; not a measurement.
{"formula": "TiWN2", "space_group": "P4/mmm", "property": "shifts of the vibrations at Γ with pressure", "method": {"name": "harmonic modes at Γ, from force constants by perturbation theory in r²SCAN, in cells with 2% less and more volume, with the shape and atoms relaxed", "program": "The DFT code, with our own scripts for the modes and their slopes", "known_error": "In our only test on a metal, Sb, the slope was nearly twice the measured one, while in 14 insulators without moments, half of 62 measured slopes, all under 10 cm⁻¹ per GPa, were met within 0.4."}, "notes": ["A Grüneisen parameter is −d ln ν/d ln V, and a slope is that times the frequency over the bulk modulus, both at zero pressure and 0 K.", "A line whose frequency is imaginary or zero is given no shift.", "A negative frequency is an imaginary one.", "The k-points can move a metal's low modes far: in our tests a denser mesh raised one by half in one metal, and made a large imaginary one real in another.", "The values leave out spin–orbit coupling."], "caution": "Some of these results are doubtful; see the notes after them.", "structure": {"cell": {"a": 3.027, "c": 4.275}, "sites": [["Ti", "1a", 0, 0, 0], ["W", "1d", 0.5, 0.5, 0.5], ["N", "1b", 0, 0, 0.5], ["N", "1c", 0.5, 0.5, 0]], "relaxed_in": "r²SCAN", "starting_structure": "an ordered model of a disordered alloy, made by putting other elements into a structure from the Materials Project or the Crystallography Open Database and relaxing it with the learned potential PET-OMat"}, "values": {"highest_mode_slope_cm-1_per_GPa": null, "highest_mode_gruneisen_parameter": null, "least_gruneisen_parameter_of_modes_from_50_cm-1": null, "modes": [{"frequency_cm-1": -281, "symmetry": "A2u", "allowed_in": "infrared", "gruneisen_parameter": null, "slope_cm-1_per_GPa": null, "kinetic_energy_and_motion": "Ti 57%, N 23%, W 20%"}, {"frequency_cm-1": -111, "symmetry": "Eu", "allowed_in": "infrared", "gruneisen_parameter": null, "slope_cm-1_per_GPa": null, "kinetic_energy_and_motion": "Ti 60%, W 23%, N 17%"}, {"frequency_cm-1": 349, "symmetry": "A2u", "allowed_in": "infrared", "gruneisen_parameter": null, "slope_cm-1_per_GPa": null, "kinetic_energy_and_motion": "N 82%, Ti 16%; stretches Ti–N"}, {"frequency_cm-1": 363, "symmetry": "Eu", "allowed_in": "infrared", "gruneisen_parameter": null, "slope_cm-1_per_GPa": null, "kinetic_energy_and_motion": "N 88%; stretches W–N"}, {"frequency_cm-1": 467, "symmetry": "Eu", "allowed_in": "infrared", "gruneisen_parameter": null, "slope_cm-1_per_GPa": null, "kinetic_energy_and_motion": "N 84%; stretches Ti–N"}, {"frequency_cm-1": 511, "symmetry": "A2u", "allowed_in": "infrared", "gruneisen_parameter": null, "slope_cm-1_per_GPa": null, "kinetic_energy_and_motion": "N 84%; stretches W–N"}], "bulk_modulus_GPa": 340, "percent_change_of_axes_for_1_percent_of_volume": {"a": 0.33, "c": 0.34}}, "ground_state": {"method": "r²SCAN", "program": "dft", "energy_above_hull_meV_per_atom": 317, "magnetic_order": "none"}, "notes_on_the_results": {"notes": ["If it's really a metal, free electrons largely hide the infrared lines.", "An imaginary frequency means that in r²SCAN the crystal would distort along that vibration. Moving the atoms along the vibration at 281i cm⁻¹ would lower the space group to P4mm.", "No shift counts as a value, since the structure is unstable as calculated.", "Its harmonic spectrum, by frozen waves, has a mode of 320i cm⁻¹ at M, so the crystal may distort at 0 K, and all of this is for the undistorted structure."]}, "run_times": {"this_property": ["r²SCAN relaxation in a fixed cell, 7 runs (4 atoms, 5,324 k-points, 1 step): 7 to 9 s each on 16 vCPUs (AMD EPYC), summing to 54 s.", "r²SCAN DFPT Γ-point phonons with their ground state, 3 runs (4 atoms, 4,950 k-points): 1.9 to 2.8 min each on 16 vCPUs (AMD EPYC), summing to 7.1 min.", "Together these used 2.1 vCPU-hours."]}}